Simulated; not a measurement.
{"material": "A free film of polar orthorhombic (Pca2₁) ZrO2 with (011) faces, 8 layers of cations thick, at -3% biaxial strain, with 1 × (OH⁻ added on the polarisation's positive face and H⁺ added on its negative one) in the cell", "series": ["A free film of polar orthorhombic (Pca2₁) ZrO2 with (011) faces, 8 layers of cations thick, with 1 × (OH⁻ added on the polarisation's positive face and H⁺ added on its negative one) in the cell. What changes is the strain.", "A free film of polar orthorhombic (Pca2₁) ZrO2 with (011) faces, 8 layers of cations thick, at -3% biaxial strain. What changes is what cancels the polarisation's bound charge.", "A free film of a compound in the phase polar orthorhombic (Pca2₁) with (011) faces, 8 layers of cations thick, at -3% biaxial strain, with 1 × (OH⁻ added on the polarisation's positive face and H⁺ added on its negative one) in the cell. What changes is the compound."], "method": "Plane-wave PAW DFT in VASP 6.6.1, with static nuclei and a 600 eV cutoff, on a neutral periodic film of Zr16O33H2 with 14 Å of vacuum and a dipole correction. It was cut from the crystal's r²SCAN+rVV10 structure (indexed on a cell of 5.273, 5.062 and 5.085 Å at 90.0°, 90.0° and 90.0°), with a face of 5.115 × 6.960 Å at 90.0°. Energies are on a 2×1 k-mesh that is shifted off Γ. Levels are on a 2×2 one with Γ, which can miss a band's edge, and so are HSE06's energies, as differences from r²SCAN+rVV10's. One-shot HSE06 is HSE06's energy and levels on r²SCAN+rVV10's orbitals, without self-consistency. There is no vibrational energy, substrate or electrode. The learned potential PET-MAD, with an electrostatic term of ours, relaxed 792 arrangements of a face on 1 cut of the crystal, with the inside held, and then 48 whole films. It also relaxed 6 starts made from the forms that like films take at another thickness or strain, in a smaller cell or in a like compound. With steps from PET-MAD, r²SCAN+rVV10 relaxed 5 structures, and this is the lowest that keeps the phase. The others ended +0.00, +0.08, +0.08 and -0.24 eV from it. No larger cell was searched, and no other phase unless this film or a like one fell into it. Every atom was free, with no symmetry. The other functionals' values are single points on that structure and on its crystal's. By our own marks, a film keeps its phase if at most a twentieth of its middle layers' bonds break, as few are new, and as vectors they lie within 0.35 Å of the crystal's on average. A bond that moves by over 1.2 Å counts as broken.", "known_errors": ["We have no measured energy for this sort of ending.", "The crystals' ionisation energies in HSE06, one-shot or self-consistent, against 9 from photoemission on oxides and GaN: 7% off on average (our mark is 10%), and 3 are too large in size; the changes between them are 71% off (mark 50%), and 24 of 27 go the right way. This missed our marks.", "A search with twice the effort, from another seed, found a lower form, by over 0.02 J/m², in 3 of 34 films with an ending or moved ions that keep their phase. The largest gain was 0.09 J/m², or 8% of their mean surface energy.", "The records give the forms so found, but a film with no such start may have missed as much.", "With hydrogen on the faces, the levels depend on which of several nearly tied arrangements is lowest. In 33 of our first 94 watered films with several forms, those within 0.1 eV of each other differed by over 0.5 eV in the vacuum's step, and by up to 1.9 eV, or 30% of an ionisation energy.", "In PBEsol, Quantum ESPRESSO's energies for each area differ from VASP's by 1.1% on average, in 82 of our bare films.", "On average over the 319 of our bare ZrO2 films that had both, one-shot HSE06 differs from self-consistent HSE06 by 0.2% in the energy for each area, +0.05 eV (+0.6%) in the ionisation energy and +0.12 eV (+2.4%) in the gap."], "doubts": ["Some of these results are doubtful; see the notes after them."], "thickness_at_the_crystal's_density_nm": 1.48, "r²SCAN+rVV10_phase": "Of the 81 bonds that its middle has as cut, it has broken 2, and it has made 4 new. As vectors they lie 0.26 Å from the crystal's. The coordination there is 6.8. So it keeps its phase. It is only metastable, as another film that was found lies 0.24 eV a cell (15 meV per cation) lower in r²SCAN+rVV10, at the same lattice. Of the 81 bonds that that one's middle has as cut, it has broken 4, and it has made 7 new. As vectors they lie 0.46 Å from the crystal's. The coordination there is 6.6. So it has left its phase, as it was cut. Of the compound's crystals that we calculated, each turned and strained to fit, the nearest to its middle is tetragonal (P4₂/nmc), with the atoms a root-mean-square 0.21 Å off, and the next is cubic P-43m (the rhombohedral R3m phase before any strain), at 0.27 Å. That is no close fit.", "energies": {"about": "The film's energy over that of its crystal under the same strain and the gases, for the area of its two faces, so it's their mean. The cell takes up 1 H2O, as free molecules at 0 K.", "surface_energy_J_per_m2": {"r²SCAN+rVV10": 1.285, "r²SCAN": 1.051, "PBEsol": 0.994, "LDA": 1.202, "one-shot HSE06": 0.989, "HSE06": 0.983, "spread_as_percent_of_the_main_value": 24}, "the_compound's_usual_phase": "monoclinic (P2₁/c)", "the_film's_energy_over_that_phase's_crystal_and_the_gases_meV_per_cation": {"r²SCAN+rVV10": 464.6, "r²SCAN": 424.6, "PBEsol": 384.8, "LDA": 398.2, "one-shot HSE06": 403.8, "HSE06": 402.6}, "its_own_crystal's_part_of_that_meV_per_cation": {"r²SCAN+rVV10": 107.6, "r²SCAN": 132.6, "PBEsol": 108.6, "LDA": 64.5, "one-shot HSE06": 129.2, "HSE06": 129.7}, "energy_of_the_change_from_the_bare_film_eV": {"for": "each pair of charges", "r²SCAN+rVV10": -4.34, "r²SCAN": -4.221, "PBEsol": -4.089, "LDA": -4.508, "one-shot HSE06": -4.021, "HSE06": -4.042, "methods_agree_on_the_sign": "yes"}}, "r²SCAN+rVV10_stress": {"about": "The film's stress beyond its crystal's, as the mean of its two faces. It's positive where a face would shrink, and x is along the cell's first axis.", "surface_stress_N_per_m": {"xx": 3.71, "yy": 7.55, "xy": -0.46}, "the_crystal's_own_GPa": {"xx": -12.8, "yy": -10.58, "xy": 0.0}}, "r²SCAN+rVV10_polarisation": {"the_crystal's_bound_charge_by_formal_charges": "1.05 e on each face of the cell (47 μC/cm²), positive on the bottom", "opposite_charge_of_the_moved_ions_e": 1, "cations'_mean_shift_against_the_anions_along_x_y_and_the_normal_A": {"in_the_crystal": [0.0, 0.19, -0.242], "in_the_film's_middle": [0.005, 0.105, -0.229]}, "about_that_shift": "The film's is the crystal's, plus the mean change in each middle cation's offset from the centre of the 8 anions that are its nearest in the unstrained crystal.", "that_shift_in_the_middle_along_the_crystal's_as_percent_of_it": 80}, "levels_eV": {"the_top's_vacuum_over_the_bottom's": {"r²SCAN+rVV10": -1.02, "r²SCAN": -1.03, "PBEsol": -0.86, "LDA": -0.81, "HSE06": -1.24}, "about_the_edges": "Against the vacuum beside each face. The film's own edges are its last filled and first empty levels, wherever in the film they lie. The crystal's edges are those of the bulk, placed by the mean potential at the middle layers' cations, so they leave out surface states and confinement.", "the_film's_own_edges": {"r²SCAN+rVV10": {"top": {"ionisation_energy": 5.71, "electron_affinity": 2.13}, "bottom": {"ionisation_energy": 6.74, "electron_affinity": 3.16}, "gap": 3.58}, "one-shot HSE06": {"top": {"ionisation_energy": 6.47, "electron_affinity": 1.65}, "bottom": {"ionisation_energy": 7.49, "electron_affinity": 2.68}, "gap": 4.81}, "HSE06": {"top": {"ionisation_energy": 6.27, "electron_affinity": 1.67}, "bottom": {"ionisation_energy": 7.51, "electron_affinity": 2.92}, "gap": 4.59}}, "the_crystal's_edges": {"r²SCAN+rVV10": {"top": {"ionisation_energy": 6.23, "electron_affinity": 1.78}, "bottom": {"ionisation_energy": 7.26, "electron_affinity": 2.81}, "gap": 4.45}, "one-shot HSE06": {"top": {"ionisation_energy": 6.98, "electron_affinity": 1.31}, "bottom": {"ionisation_energy": 8.01, "electron_affinity": 2.34}, "gap": 5.67}, "HSE06": {"top": {"ionisation_energy": 6.85, "electron_affinity": 1.27}, "bottom": {"ionisation_energy": 8.09, "electron_affinity": 2.51}, "gap": 5.58}}, "change_in_the_crystal's_ionisation_energy_from_the_bare_film_as_the_faces'_mean": {"r²SCAN+rVV10": -0.37, "one-shot HSE06": -0.37, "HSE06": -0.36, "methods_agree_on_the_sign": "yes"}}, "r²SCAN+rVV10_structure": {"about": "Coordinations are Hoppe's effective ones, with their weighted bond lengths. An anion's charge is Bader's, with its hydrogens'. A face's anions are those down to 1.2 Å under its outer layer of cations.", "space_group_within_0.05_A": "P1", "its_cut_leaves_two_like_faces": false, "the_crystal": {"coordination": 6.8, "bond_A": 2.128, "bader_charge_e": 2.68, "anions": ["4 O on 3 cations at 2.10 Å, -1.33 e", "4 O on 4 cations at 2.17 Å, -1.34 e"]}, "layers_of_cations_from_the_top": {"coordination": [5.7, 6.8, 6.9, 6.9, 6.6, 6.8, 6.5, 5.5], "bond_A": [2.115, 2.15, 2.162, 2.155, 2.13, 2.133, 2.118, 2.076], "bader_charge_e": [2.63, 2.68, 2.69, 2.68, 2.66, 2.67, 2.65, 2.63]}, "spacings_between_them_A": [1.612, 2.102, 1.835, 1.904, 1.8, 2.011, 1.477], "their_changes_from_the_crystal's_percent": [-12.7, 13.8, -0.7, 3.1, -2.6, 8.9, -20.0], "each_face's_anions_and_any_foreign_ones_inside": {"top": ["4 O on 3 cations at 2.13 Å, -1.32 e", "1 OH on 2 cations at 2.26 Å, -0.72 e"], "bottom": ["1 O on 2 cations at 1.98 Å, -1.26 e", "3 O on 3 cations at 2.09 Å, -1.30 e", "1 OH on 1 cation at 1.96 Å, -0.65 e"]}, "cell_A": [[5.115, 0.0, 0.0], [0.0, 6.96, 0.0], [0.0, 0.0, 30.7]], "fractional_positions": {"H": "0.1646 0.9706 0.7722; 0.8678 0.0022 0.2278", "O": "0.3546 0.9692 0.7719; 0.7760 0.4729 0.7481; 0.2968 0.4795 0.7458; 0.7904 0.9740 0.7387; 0.2214 0.1904 0.6997; 0.2420 0.7570 0.6932; 0.7461 0.7053 0.6797; 0.7347 0.2414 0.6793; 0.3002 0.4636 0.6408; 0.2722 0.9915 0.6248; 0.7682 0.9747 0.6194; 0.7650 0.4750 0.6131; 0.1735 0.7085 0.5770; 0.2144 0.2587 0.5647; 0.6821 0.7320 0.5573; 0.7156 0.2140 0.5548; 0.3394 0.9754 0.5185; 0.2673 0.5209 0.5013; 0.8598 0.9317 0.4965; 0.7564 0.4815 0.4943; 0.1221 0.2343 0.4602; 0.5995 0.1502 0.4404; 0.2347 0.7776 0.4393; 0.7325 0.7283 0.4296; 0.8509 0.3807 0.3901; 0.3020 0.4879 0.3876; 0.2410 0.0353 0.3783; 0.7471 0.9850 0.3669; 0.6649 0.6286 0.3308; 0.1704 0.7536 0.3265; 0.2522 0.2651 0.3133; 0.7580 0.2566 0.3116; 0.9544 0.9486 0.2526", "Zr": "0.5374 0.2258 0.7376; 0.5381 0.7208 0.7371; 0.0406 0.4733 0.6933; 0.9797 0.9749 0.6764; 0.4984 0.7174 0.6178; 0.5127 0.2319 0.6149; 0.0049 0.9739 0.5586; 0.9551 0.4828 0.5546; 0.4632 0.2442 0.4982; 0.5310 0.7534 0.4910; 0.0272 0.5152 0.4422; 0.9537 0.0089 0.4297; 0.4598 0.7680 0.3751; 0.5189 0.2483 0.3659; 0.0011 0.4879 0.3318; 0.0121 0.0285 0.3129"}}, "notes_on_the_results": {"doubts": ["The bare film that its change counts from is only metastable, 0.80 J/m² over one that has left the phase, in r²SCAN+rVV10.", "No barrier towards the lower film was calculated, so this one may only rest on a shoulder on the way there."]}, "run_times": ["a crystal's r²SCAN+rVV10 relaxation in VASP, with steps from PET-MAD, 10 runs (12 to 24 atoms): 274 to 1,537 s each on 16 vCPUs (AMD EPYC, Intel Xeon).", "a crystal's r²SCAN+rVV10 relaxation in VASP, with steps from PET-MAD, 3 runs (12 atoms): 330 to 553 s each on 8 vCPUs (AMD EPYC, Intel Xeon).", "a search of the faces with the learned potential PET-MAD, 5 runs (48 to 51 atoms): 196 to 520 s each on 16 vCPUs (AMD EPYC, Intel Xeon).", "a film's r²SCAN+rVV10 relaxation in VASP, with steps from PET-MAD, 12 runs (48 to 51 atoms): 386 to 2,309 s each on 16 vCPUs (AMD EPYC, Intel Xeon).", "relaxations with the learned potential PET-MAD, 4 runs (48 to 51 atoms): 36 to 81 s each on 8 vCPUs (AMD EPYC, Intel Xeon).", "a film's single points in VASP, in r²SCAN+rVV10, r²SCAN, PBEsol and the LDA, with Bader's charges by critic2, 2 runs (48 to 51 atoms): 662 to 853 s each on 16 vCPUs (AMD EPYC, Intel Xeon).", "a film's one-shot HSE06 single point in VASP, after one in r²SCAN+rVV10, 2 runs (48 to 51 atoms): 605 to 905 s each on 16 vCPUs (Intel Xeon).", "a film's HSE06 single point in VASP, after one in r²SCAN+rVV10, 2 runs (48 to 51 atoms): 4,429 to 6,175 s each on 32 vCPUs (AMD EPYC).", "a crystal's single points in VASP, in r²SCAN+rVV10, r²SCAN, PBEsol and the LDA, with Bader's charges by critic2, 2 runs (12 atoms): 153 to 174 s each on 8 vCPUs (AMD EPYC).", "a crystal's one-shot HSE06 single point in VASP, after one in r²SCAN+rVV10, 4 runs (12 atoms): 160 to 197 s each on 8 vCPUs (AMD EPYC, Intel Xeon).", "a crystal's HSE06 single point in VASP, after one in r²SCAN+rVV10, 4 runs (12 atoms): 850 to 1,197 s each on 32 vCPUs (AMD EPYC).", "a crystal's single points in VASP, in r²SCAN+rVV10, r²SCAN, PBEsol and the LDA, with Bader's charges by critic2, 2 runs (12 atoms): 179 to 240 s each on 16 vCPUs (AMD EPYC).", "a molecule's r²SCAN+rVV10 relaxation in VASP, and its single points in the other functionals (3 atoms): 457 s on 16 vCPUs (AMD EPYC)."]}